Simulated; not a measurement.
{"formula": "Mn2(PO4)Cl", "space_group": "Pna2_1", "property": "electric field gradients and quadrupole couplings", "method": {"name": "r²SCAN+U (U = 1.7 eV on Mn)", "program": "dft", "known_error": "In our tests on 74 crystals, none a known magnet or with a U, 83 quadrupole couplings lay typically 10% from the measured ones, but small ones can be far off, and in four salts with nearly degenerate d orbitals Fe's Mössbauer splittings were mostly 1.6 to 3 times too large."}, "notes": ["The gradients are for atoms at rest. Vzz is the tensor's principal value of largest size. A coupling is the size of eQVzz/h, for the isotope's tabulated quadrupole moment Q (Stone, IAEA, INDC(NDS)-0833, 2021). A site's number counts its element's sites in the structure's order.", "The gradients are those of the magnetic state, whose order, uneven filling of the orbitals or slight distortion can give a site a gradient or an asymmetry that the structure's symmetry forbids. Where it makes a site's atoms differ, the largest is given. An NQR line leaves out the hyperfine field of that order, which would split it.", "The remaining notes are on the crystal's structure and ground state.", "In our tests on oxides of divalent Mn or Ni, the gap in r²SCAN with a U was mostly too narrow, by up to 1.8 eV.", "r²SCAN+U can choose the wrong magnetic order, or give one to a crystal that really has none."], "caution": "Some of these results are doubtful; see the notes after them.", "values": {"sites": {"Mn1": {"Vzz_1e21_V_per_m2": -4.84, "asymmetry": 0.43, "isotope": "55Mn", "quadrupole_coupling_size_MHz": 38.6, "highest_NQR_line_MHz": 11.2}, "Mn2": {"Vzz_1e21_V_per_m2": -3.24, "asymmetry": 0.23, "isotope": "55Mn", "quadrupole_coupling_size_MHz": 25.9, "highest_NQR_line_MHz": 7.69}, "P": {"Vzz_1e21_V_per_m2": 0.74, "asymmetry": 0.82}, "O1": {"Vzz_1e21_V_per_m2": 7.69, "asymmetry": 0.33, "isotope": "17O", "quadrupole_coupling_size_MHz": 4.76, "highest_NQR_line_MHz": 1.4}, "O2": {"Vzz_1e21_V_per_m2": 8.67, "asymmetry": 0.57, "isotope": "17O", "quadrupole_coupling_size_MHz": 5.37, "highest_NQR_line_MHz": 1.53}, "O3": {"Vzz_1e21_V_per_m2": 8.13, "asymmetry": 0.66, "isotope": "17O", "quadrupole_coupling_size_MHz": 5.04, "highest_NQR_line_MHz": 1.41}, "O4": {"Vzz_1e21_V_per_m2": 8.21, "asymmetry": 0.65, "isotope": "17O", "quadrupole_coupling_size_MHz": 5.08, "highest_NQR_line_MHz": 1.43}, "Cl": {"Vzz_1e21_V_per_m2": -7.34, "asymmetry": 0.38, "Vzz_axis": "at 77° to its shortest bond (to Mn)", "isotope": "35Cl", "quadrupole_coupling_size_MHz": 14.5, "highest_NQR_line_MHz": 7.42}}}, "structure": {"cell": {"a": 11.416, "b": 8.097, "c": 4.916}, "sites": [["Mn", "4a", 0.1201, 0.1043, 0], ["Mn", "4a", 0.1241, 0.6539, 0.0039], ["P", "4a", 0.1637, 0.878, 0.4544], ["O", "4a", 0.0444, 0.8756, 0.3015], ["O", "4a", 0.1494, 0.8782, 0.7645], ["O", "4a", 0.2258, 0.0358, 0.355], ["O", "4a", 0.2287, 0.7227, 0.3544], ["Cl", "4a", 0.066, 0.3788, 0.2637]], "relaxed_in": "r²SCAN+U (U = 1.7 eV on Mn)", "starting_structure": "a measured one from the Crystallography Open Database"}, "ground_state": {"method": "r²SCAN+U", "program": "dft", "energy_above_hull_meV_per_atom": 0, "magnetic_order": "antiferromagnetic"}, "notes_on_the_results": {"notes": ["By Löwdin's projections, Cl's p orbital along the axis of Vzz holds 1.95 electrons, and the two across it 1.86 each on average. These counts move charge from anions to cations, so they compare only between sites with like neighbours, and to about 0.03 electron. In our tests an imbalance of under 0.2 electron followed the gradient poorly.", "Where the asymmetry is near 1, Vzz's sign and axis say little."]}, "run_times": {"this_property": ["r²SCAN+U single point with electric field gradients (32 atoms, 96 k-points, spin-polarised): 84 s on 16 vCPUs (AMD EPYC).", "r²SCAN+U single point (32 atoms, 96 k-points, spin-polarised): 2.5 min on 16 vCPUs (AMD EPYC).", "Together these used 63 vCPU-minutes."]}}